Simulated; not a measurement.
{"formula": "Ba6Ag2In", "space_group": "Immm", "property": "orbital make-up of the electronic states", "method": {"name": "r²SCAN, with Löwdin's projections of the states", "program": "our DFT code", "known_error": "In our tests on 61 crystals, our DFT code and VASP agreed within 0.05 eV on a centre and 1 point on a share nine times in ten, but another choice of orbitals often changes a share by 10 to 60% of itself, and typically moves a centre by 0.1 eV, or by 0.3 for an early metal's d and 0.7 for a metal's p."}, "notes": ["Our DFT code projects the states on free atoms' orbitals, made orthogonal by Löwdin's method, and our own script averages over energy, so counts and shares are approximate.", "The remaining notes are on the crystal's structure and ground state.", "r²SCAN can give a metal moments that are too large, or that the real one lacks, and can choose the wrong order."], "caution": "Some of these results are doubtful; see the notes after them.", "structure": {"cell": {"a": 11.088, "b": 11.895, "c": 12.137}, "sites": [["Ba", "8l", 0, 0.3203, 0.2454], ["Ba", "8m", 0.1894, 0, 0.1606], ["Ba", "8n", 0.2772, 0.3286, 0], ["Ag", "4g", 0, 0.1778, 0], ["Ag", "4i", 0, 0, 0.3827], ["In", "2b", 0, 0.5, 0.5], ["In", "2d", 0.5, 0, 0.5]], "relaxed_in": "r²SCAN", "starting_structure": "a calculated one from the Alexandria database"}, "values": {"filled_shells": null, "shares_at_the_fermi_level_percent": null}, "ground_state": {"method": "r²SCAN", "program": "our DFT code", "energy_above_hull_meV_per_atom": 12, "magnetic_order": "ferromagnetic"}, "notes_on_the_results": {"notes": ["A run for this analysis departs from the ground state's: a moment differs by 0.20 μB. So one of the two isn't converged, or they are in different states. For that reason its figures, which follow, don't count as the crystal's values. Filled states per atom, of the shells that this analysis covers, with their centre, and in brackets their mean energies around the 10% and the 90% mark: Ba 5p, 6.0 electrons at −14.52 eV (−14.79 to −14.30); Ag 4d, 9.9 electrons at −4.99 eV (−5.36 to −4.69); In 5s, 1.7 electrons at −4.84 eV (−5.26 to −3.27); In 5p, 3.5 electrons at −0.72 eV (−2.50 to −0.18). Energies are from the Fermi level, and states are counted down to −12 eV, or −17 for Ba 5p, In 5s and In 5p. A shell may have gaps between its marks, and a little weight in a distant band can pull either one far out.", "A run for this analysis departs from the ground state's: a moment differs by 0.20 μB. So one of the two isn't converged, or they are in different states. For that reason its figures, which follow, don't count as the crystal's values. States at the Fermi level, per eV and per atom of each element: Ba 5d 0.776, Ag 4d 0.021, In 5s 0.023 and In 5p 0.740. So the states there are 69% Ba 5d, 1% Ag 4d, 11% In 5p and 19% in other orbitals. The d shell of Ba is wide enough to take in part of its neighbours' states, so its share can be too high. All the states, of both spins, per eV and atom: 0.750 at the Fermi level. Below it they average 0.976 over 0.3 eV and 0.808 over 1.5 eV, and above it 0.999 and 1.240. Within 1.5 eV of the Fermi level, and averaged over about 0.1 eV, that density is highest (1.74) at the upper end of that range. It is lowest (0.19) at the lower end of that range."]}, "run_times": {"this_property": ["Our DFT code, r²SCAN single point with density of states, 8 runs (18 atoms, 8×8×8 k-mesh for the density of states, spin-polarised): from 4.7 min (5×5×5 k-mesh) to 11 min (7×7×7 k-mesh) on 16 vCPUs (AMD EPYC), summing to 60 min.", "Of these, the runs added for the analysis of the shells (methods run: r²SCAN) used 8.1 vCPU-hours.", "Of these, the runs added for the analysis of the Fermi level (methods run: r²SCAN) used 7.9 vCPU-hours.", "A calculation may also rest on runs that weren't added for it."]}}